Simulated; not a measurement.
{"material": "amorphous Si₅₄Al₂₈Ge₁₈ oxide", "nominal_atomic_percent": {"Al": 9.79, "Ge": 6.29, "O": 65.03, "Si": 18.88}, "how_its_cells_were_made": "The learned potential PET-MAD-S 1.6 cooled 6 melts of about 101 atoms (starting temperature 3900 to 4500 K) at 86 to 99 K/ps, with its pressure corrected to DFT's, to 45% of their starting temperature, and then to 300 K in a few ps. VASP, in r²SCAN+rVV10 without spin, then relaxed each glass's atoms and volume at 0 K. Springs kept the hot anions from pairing. So fast a quench leaves more disorder than a real glass has, and the composition may really crystallise or unmix.", "cell": "Number 1 of 6. One cell's values scatter about the glass's.", "atoms_in_the_cell": {"Al": 10, "Ge": 6, "O": 65, "Si": 19}, "structure": {"method": "A learned potential's quench, last relaxed in r²SCAN+rVV10 by our DFT code.", "cubic_cell_side_angstrom": 11.177, "positions_angstrom": {"Al": [[2.4, 5.94, 9.23], [1.73, 1.8, 8.69], [7.09, 6.02, 1.53], [3.15, 8.46, 9.71], [8.92, 3.83, 5.8], [0.08, 7.45, 9.0], [9.98, 9.3, 2.49], [10.66, 9.1, 6.04], [6.13, 0.7, 7.21], [3.09, 9.0, 3.24]], "Ge": [[6.15, 3.11, 9.46], [6.22, 3.49, 3.54], [5.74, 6.43, 10.1], [9.36, 2.14, 9.9], [4.03, 10.99, 8.91], [4.61, 2.1, 1.02]], "O": [[9.57, 7.51, 9.24], [2.01, 5.22, 2.91], [2.76, 4.58, 10.2], [0.54, 5.69, 8.81], [4.17, 0.44, 1.25], [9.87, 1.9, 0.35], [9.28, 5.45, 4.92], [4.43, 9.3, 4.28], [6.71, 9.12, 5.48], [4.9, 4.81, 6.95], [9.97, 2.58, 5.41], [1.25, 9.93, 5.92], [6.39, 10.87, 3.46], [2.8, 6.26, 7.56], [8.3, 6.59, 2.88], [2.09, 7.7, 3.79], [6.08, 9.82, 1.03], [5.07, 2.25, 10.51], [0.51, 3.17, 3.4], [0.83, 5.75, 5.14], [10.53, 5.28, 2.43], [7.82, 0.79, 7.22], [8.24, 9.73, 8.74], [7.87, 3.88, 4.13], [2.93, 9.61, 8.24], [3.94, 9.93, 10.44], [5.49, 3.11, 5.08], [9.79, 10.37, 6.71], [3.41, 1.31, 8.46], [10.28, 4.77, 6.92], [10.39, 7.8, 1.7], [10.06, 3.6, 9.26], [8.25, 9.27, 2.55], [10.76, 9.5, 4.19], [7.65, 2.48, 9.97], [3.49, 5.86, 5.04], [0.45, 8.8, 7.89], [5.68, 6.26, 0.63], [2.04, 10.37, 3.32], [6.08, 4.84, 9.4], [10.29, 7.44, 6.19], [1.12, 3.22, 7.87], [7.49, 4.01, 6.73], [5.88, 2.51, 2.19], [9.59, 1.68, 2.96], [5.66, 10.85, 8.54], [0.44, 0.86, 4.55], [6.89, 6.44, 5.13], [1.69, 2.14, 10.39], [7.67, 7.54, 7.33], [6.35, 5.19, 2.97], [7.92, 0.45, 1.4], [5.32, 0.18, 5.79], [6.92, 7.66, 9.78], [5.74, 2.5, 7.75], [10.43, 10.75, 1.66], [1.06, 0.28, 8.14], [0.91, 4.04, 0.84], [8.59, 5.88, 0.63], [5.05, 7.38, 6.67], [3.62, 8.97, 1.57], [1.67, 7.57, 9.87], [4.14, 7.02, 9.66], [9.72, 0.72, 8.98], [3.25, 3.11, 1.2]], "Si": [[10.69, 2.09, 4.08], [9.62, 6.42, 1.77], [6.57, 7.66, 6.16], [7.18, 10.38, 2.13], [2.13, 6.18, 4.21], [7.79, 5.62, 4.1], [8.14, 8.12, 8.78], [9.49, 0.87, 1.56], [1.42, 10.05, 7.58], [0.71, 4.4, 2.39], [0.89, 10.54, 4.36], [4.5, 10.08, 0.88], [2.16, 3.45, 0.0], [11.14, 4.24, 8.26], [4.02, 6.12, 6.55], [5.94, 3.69, 6.57], [8.89, 10.98, 7.89], [5.66, 10.17, 4.75], [10.58, 5.97, 5.78]]}}, "density": {"method": "The volume that VASP's r²SCAN+rVV10 gave after the learned potential's quench.", "known_error": "It was 4% from the measured density (root mean square) in 45 oxide glasses and dense films.", "g_per_cm3": 2.71}, "thermal_conductivity": {"method": "Calculated by the harmonic theory of Allen and Feldman, in r²SCAN+rVV10 without spin, by our plane-wave PAW DFT code. That relaxed the cell's atoms again at its volume, to 0.003 eV/Å, and found its force constants by perturbation theory, at 500 eV and Γ. They were interpolated to 4×4×4 wavevectors, with the long-ranged forces of the Born charges. A mode's diffusivity sums its couplings to the others by the heat flux, and we gave that sum's delta function a Gaussian's standard deviation of 1.4 meV, which is four spacings of the lower half of the modes. The modes have Bose–Einstein statistics, and the structure is frozen at every temperature. Anharmonicity, the long free paths of sound waves, any electrons' heat and a film's interfaces are left out.", "known_error": "It usually reads low, and it failed its check on films. For about 55 bulk oxide glasses at room temperature, it gave a median 0.8 of the measured value, and 0.65 to 1.1 for eight in ten. About a quarter of those were measured as diffusivities, which we multiplied by our own heat capacities. For 19 oxide and nitride films the median was 0.8 too, but that range was 0.5 to 1.6, and it predicted the changes between one laboratory's films no better than assuming none. In–Zn and In–Ga–Zn oxides read 0.45 to 0.75, and no oxide of Hf or Zr could be checked. Other temperatures are nearly unchecked, and the cold values can be much lower still, as Si₃N₄'s was at 100 K.", "at_300_k_w_per_m_k": 0.864, "along_x_y_and_z_at_300_k_w_per_m_k": [0.887, 0.913, 0.792], "by_temperature_w_per_m_k": {"100 K": 0.449, "150 K": 0.613, "200 K": 0.725, "250 K": 0.805, "300 K": 0.864, "400 K": 0.945, "500 K": 0.995, "600 K": 1.03}}, "dielectric_response": {"method": "Perturbation theory in r²SCAN+rVV10 by our DFT code, on a shifted 2×2×2 mesh, with the ions' part from the harmonic modes at Γ. One soft mode can dominate that part in a cell.", "known_error": "These weren't themselves checked against measurements. In 356 oxide cells both constants were a median 2% above those of a method in VASP, whose static constant erred by about 25% against measured oxides. That one was 1.6 to 1.8 times too high for five of nine films with much La or Zr, and only 0.4 to 0.6 of the four highest measured constants, those of Nb₂O₅, SrTa₂O₆, LaLuO₃ and a bismuth borate.", "electronic_dielectric_constant": 2.4, "static_dielectric_constant": 5.19, "mean_born_charges_e": {"Al": 2.69, "Ge": 3.29, "O": -1.66, "Si": 3.22}}, "run_times": ["r²SCAN+rVV10 relaxation, perturbation theory with a field and Allen–Feldman sums in our DFT code (100 atoms): 377 s on 16 vCPUs (AMD EPYC)."]}